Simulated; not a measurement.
{"formula": "CePu2O6", "space_group": "P-3m1", "property": "orbital make-up of the electronic states", "method": {"name": "r²SCAN+U (U = 1 eV on Ce and 1 eV on Pu), with Löwdin's projections of the states", "program": "dft", "known_error": "We haven't tested it with a U on an f shell, and without a U another choice of orbitals often changes a share by 10 to 60% of itself, and typically moves a centre by 0.1 eV, or by 0.3 for an early metal's d and 0.7 for a metal's p."}, "notes": ["The DFT code projects the states on free atoms' orbitals, made orthogonal by Löwdin's method, and our own script averages over energy, so counts and shares are approximate.", "A shell's centre is the mean energy of the middle 80% of its filled states, over all its element's atoms, and its marks are the means around their 10% and 90% points. Its count includes its share of the bonds, so a formally empty shell has one too.", "What a shell has below the lowest energy that is counted, as in the 2s bands of N, O and F, is left out, so its count can be short.", "Energies are from the valence-band top, and states are counted down to −12 eV. A shell may have gaps between its marks, so its centre is a mean and needn't be a level. Weight in a distant band can pull a mark far out, and the centre too.", "The U lowers the filled states of the shell that it acts on and raises the empty ones, so these figures depend on its size.", "In reality the 5f states of Pu are much changed by spin–orbit coupling and by correlation, which are left out, so their figures are only a rough guide.", "The shares of the highest filled and the lowest empty state are means over any states that are degenerate with them. Those within 0.3 eV can differ, since a flatter band nearby can outweigh that state.", "The rest of the states lies in shells that aren't named, such as most elements' outer s, or in no orbital, as between the atoms. Most metals' empty p shells aren't projected on, so their neighbours' counts and shares take in part of that weight.", "The d shells of Ce and Pu are wide enough to take in part of the neighbours' states, so their weight in the filled states can be too high.", "These states are calculated without spin–orbit coupling, which would split Ce 4f.", "The remaining notes are on the crystal's structure and ground state.", "In our tests on UO₂, CeO₂ and CeF₃, the gap in r²SCAN+U was about 1 to 3 eV too narrow (against the measured gaps in Chen and Kaltsoyannis, J. Phys. Chem. C 126, 11426, 2022; Lukens et al., Chemical Science, 2023; and Itoh et al., Journal of Luminescence, 2009).", "With spin–orbit coupling a gap in r²SCAN+U is usually too narrow, so it needn't be nearer the real one than the gap without.", "r²SCAN+U can choose the wrong magnetic order, or give one to a crystal that really has none."], "caution": "The crystal's structure or ground state is in some doubt; see the notes after the results.", "values": {"filled_shells": {"Ce 5d": {"electrons_per_atom": 1.4, "centre_eV": -3.43, "lower_mark_eV": -4.4, "upper_mark_eV": -1.8}, "Ce 4f": {"electrons_per_atom": 0.8, "centre_eV": -1.84, "lower_mark_eV": -3.1, "upper_mark_eV": -0.7}, "Pu 6d": {"electrons_per_atom": 1.3, "centre_eV": -3.52, "lower_mark_eV": -4.5, "upper_mark_eV": -1.8}, "Pu 5f": {"electrons_per_atom": 4.7, "centre_eV": -1.24, "lower_mark_eV": -3.0, "upper_mark_eV": -0.2}, "O 2p": {"electrons_per_atom": 4.7, "centre_eV": -2.55, "lower_mark_eV": -4.1, "upper_mark_eV": -1.0}}, "shares_within_0.3_eV_of_the_valence_band_top_percent": {"Pu 5f": 57, "O 2p": 36, "Ce 4f": 2, "Pu 6d": 1, "Ce 5d": 1, "the rest": 3}, "shares_within_0.3_eV_of_the_conduction_band_bottom_percent": {"Ce 4f": 89, "Pu 5f": 8, "O 2p": 2}, "shares_of_the_highest_filled_state_percent": {"Pu 5f": 52, "O 2p": 39, "Ce 4f": 5, "the rest": 4}, "shares_of_the_lowest_empty_state_percent": {"Ce 4f": 90, "Pu 5f": 9}}, "structure": {"cell": {"a": 3.821, "c": 9.441}, "sites": [["Ce", "1a", 0, 0, 0], ["Pu", "2d", "1/3", "2/3", 0.3335], ["O", "2c", 0, 0, 0.2532], ["O", "2d", "1/3", "2/3", 0.0838], ["O", "2d", "1/3", "2/3", 0.5861]], "relaxed_in": "r²SCAN+U (U = 1 eV on Ce and 1 eV on Pu)", "starting_structure": "a calculated one from the Alexandria database"}, "ground_state": {"method": "r²SCAN+U", "program": "dft", "energy_above_hull_meV_per_atom": 0, "magnetic_order": "antiferromagnetic"}, "notes_on_the_results": {"notes": ["The remaining notes are on the crystal's structure and ground state.", "The ground state's moments on plutonium are the spins alone, without the orbital moments that spin–orbit coupling brings. The real moments on plutonium, and their order, may be quite different, or they may vanish.", "The electrons with a U may settle in several states, and this is the lowest that a search found in this cell."]}, "run_times": {"this_property": ["r²SCAN+U single point with density of states (9 atoms, 192 k-points, 1,734-point k-mesh for the density of states, spin-polarised): 18 s on 16 vCPUs (AMD EPYC)."]}}